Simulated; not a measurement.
{"formula": "K2VTe3O12", "space_group": "R-3m", "property": "magnetic ground state among collinear orders", "method": {"name": "r²SCAN", "program": "dft", "known_error": "On insulators without a U in our tests, it told rightly whether a magnet has a net moment or is an antiferromagnet in 124 of 135, missed measured ordered moments by 0.4 μB on average, and gave an order to 9 of 22 that really have none. Its competing phases and elements may have used any of our builds. Put on one zero, their energies agreed within 0.13 meV per atom in nine of ten, but about one magnetic run in fifty ended in another state."}, "notes": ["The moments are spins alone, and a site's is that within a sphere whose radius is about 0.4 of its atom's shortest bond.", "The values with spin–orbit coupling rest on a further run, with no atom moved and the spins started along c. All the others leave it out."], "caution": "Some of these results are doubtful; see the notes after them.", "values": {"magnetic_order": "antiferromagnetic", "kind_of_order_is_decided_in_this_method": true, "net_moment_μB_per_formula_unit": 0.0, "site_moments_μB": {"V": [0.73, -0.73]}, "with_spin_orbit": {"sizes_of_spin_moments_μB": {"V": 0.73}}, "without_it_on_the_same_k_points": {"sizes_of_spin_moments_μB": {"V": 0.73}}, "list_of_orders": [{"order": "the ground state's order (spins opposed in all of the V–V pairs at 7.04 Å)", "energy_meV_per_magnetic_atom": -1.9}, {"order": "spins opposed in 2/3 of the V–V pairs at 7.04 Å", "energy_meV_per_magnetic_atom": -1.9}, {"order": "spins opposed in 1/3 of the V–V pairs at 7.04 Å", "energy_meV_per_magnetic_atom": -1.2}, {"order": "parallel spins", "energy_meV_per_magnetic_atom": 0}]}, "structure": {"cell": {"a": 7.168, "c": 17.091}, "sites": [["K", "6c", 0, 0, 0.3661], ["V", "3a", 0, 0, 0], ["Te", "9d", 0.5, 0, 0.5], ["O", "18h", 0.1292, 0.8708, 0.9397], ["O", "18h", 0.1316, 0.8684, 0.1938]], "relaxed_in": "r²SCAN", "starting_structure": "a calculated one from the Alexandria database"}, "ground_state": {"method": "r²SCAN", "program": "dft", "energy_above_hull_meV_per_atom": 2}, "notes_on_the_results": {"notes": ["By their coarse meshes of k-points, the list's energies can be several meV off.", "Spins are opposed in all of the V–V pairs at 7.04 Å and in none at 7.17 Å. The spins form alternating (001) layers, 5.7 Å apart. With its spins parallel, the net moment is 1.00 μB per formula unit, which counts the spin outside the spheres too. The spins lie 7.0 Å or more apart and hardly couple, so they would be paramagnetic at all but the lowest temperatures.", "This is the lowest state found from five collinear starts. The list's distances and energies, per V, are from rougher runs with fewer k-points, on the structure relaxed from parallel spins. With the full k-points, and relaxed only where that promised a gain, this state lies 1.9 meV per V below parallel spins. Relaxing this order promised next to no gain, so its structure is the one to which the parallel start relaxed. The list leaves out the state without moments, which lies at +386.", "Without a U, the gap in r²SCAN of a compound with moments on an open d shell can be several times too narrow."]}}